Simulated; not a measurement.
{"formula": "CdCl2", "space_group": "R-3m", "property": "the gap and the moments in a hybrid functional", "method": {"name": "a hybrid functional, starting from the crystal as relaxed in r²SCAN+rVV10", "program": "dft", "settings": {"hybrid": "r2SCAN0"}, "run_in": "r²SCAN0", "as_run": ["The DFT code calculated the crystal as relaxed in r²SCAN+rVV10, with no atom moved, in r²SCAN0, which has 25% exact exchange at every range, with the rest of exchange and correlation from r²SCAN."], "in_general": "Bands and any moments are made self-consistent in the hybrid from the ground state's magnetic order, with atoms held and without spin–orbit coupling. The less a crystal screens, the more exact exchange it needs. In our tests against 125 nonmagnetic solids' measured gaps, HSE06 was mostly nearer where PBE0 gave under 5 eV, which averaged 0.5 too wide. PBE0 was nearer above. Beyond 6.5 eV both fell short. The DFT code gives the levels and the moments, and our own scripts find the band edges among them."}, "notes": ["The DFT code calculated the crystal as relaxed in r²SCAN+rVV10, with no atom moved, in r²SCAN0, which has 25% exact exchange at every range, with the rest of exchange and correlation from r²SCAN."], "structure": {"cell": {"a": 3.833, "c": 17.451}, "sites": [["Cd", "3a", 0, 0, 0], ["Cl", "6c", 0, 0, 0.2511]], "relaxed_in": "r²SCAN+rVV10", "starting_structure": "a measured one from the Crystallography Open Database"}, "values": {"band_gap_by_r²SCAN0_in_eV": 6.04}, "notes_on_the_results": {"notes": ["Band gap (r²SCAN0): 6.04 eV, indirect, from the zone-boundary point k = (0, 0.5, 1) to Γ. The least direct gap is 6.24 eV, at Γ. r²SCAN+rVV10's own gap is 4.11 eV, and its least direct gap is 4.33 eV. Here k is in the reciprocal axes of the conventional cell."]}, "run_times": {"this_calculation": ["r²SCAN0 single point with band energies (3 atoms, 108 k-points, bands at 3 k-points): 14 s on 16 vCPUs (Intel Xeon)."]}}